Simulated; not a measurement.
{"formula": "Cs2BaSrF6", "space_group": "P2_1/c", "property": "electric field gradients and quadrupole couplings", "method": {"name": "r²SCAN", "program": "dft", "known_error": "In our tests on 74 crystals, 83 quadrupole couplings of various elements lay typically 10% from the measured ones, and within 25% four times in five, though small ones can be far off."}, "notes": ["The gradients are for atoms at rest. Vzz is the tensor's principal value of largest size. A coupling is the size of eQVzz/h, for the isotope's tabulated quadrupole moment Q (Stone, IAEA, INDC(NDS)-0833, 2021). A site's number counts its element's sites in the structure's order.", "The remaining notes are on the crystal's structure and ground state.", "The gap of a halide in r²SCAN is typically 25 to 35% too narrow, by our tests."], "caution": "Some of these results are doubtful; see the notes after them.", "values": {"sites": {"Cs": {"Vzz_1e21_V_per_m2": -4.35, "asymmetry": 0.22, "isotope": "133Cs", "quadrupole_coupling_size_MHz": 0.361, "highest_NQR_line_MHz": 0.077}, "Ba": {"Vzz_1e21_V_per_m2": 2.25, "asymmetry": 0.24, "Vzz_axis": "at 46° to its shortest bond (to F)", "isotope": "137Ba", "quadrupole_coupling_size_MHz": 12.8, "highest_NQR_line_MHz": 6.47}, "Sr": {"Vzz_1e21_V_per_m2": 0.94, "asymmetry": 0.15, "isotope": "87Sr", "quadrupole_coupling_size_MHz": 6.96, "highest_NQR_line_MHz": 1.16}, "F1": {"Vzz_1e21_V_per_m2": -0.4, "asymmetry": 0.64}, "F2": {"Vzz_1e21_V_per_m2": -0.51, "asymmetry": 0.84}, "F3": {"Vzz_1e21_V_per_m2": 0.47, "asymmetry": 0.79}}}, "structure": {"cell": {"a": 6.873, "b": 6.903, "c": 11.869, "beta": 125.14}, "sites": [["Cs", "4e", 0.2591, 0.0301, 0.7505], ["Ba", "2a", 0, 0, 0], ["Sr", "2d", 0.5, 0, 0.5], ["F", "4e", 0.1828, 0.0238, 0.2586], ["F", "4e", 0.2665, 0.71, 0.0404], ["F", "4e", 0.3335, 0.2252, 0.0419]], "relaxed_in": "r²SCAN", "starting_structure": "a calculated one from the Alexandria database"}, "ground_state": {"method": "r²SCAN", "program": "dft", "energy_above_hull_meV_per_atom": 39, "magnetic_order": "none"}, "notes_on_the_results": {"notes": ["Where the asymmetry is near 1, Vzz's sign and axis say little."]}, "run_times": {"this_property": ["r²SCAN single point with electric field gradients (20 atoms, 96 k-points): 10 s on 16 vCPUs (AMD EPYC)."]}}